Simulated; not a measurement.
{"fragment": "CH2", "formula": "CH2", "covered_by": "O*, 12 in the cell, or 11.8 a nm²", "face": "Ru(0001)", "about": "Part of a network of reactions for the thermal atomic layer deposition of Ru on itself. The slab was cut from the crystal at rev-vdW-DF2's lattice (a = 2.711, c = 4.276 Å), and is 6.4 Å thick, with its lowest 50% of atoms held. In rev-vdW-DF2's tests of this slab with Cl, CO and an adatom, a finer k-mesh than the energies' moved an energy of adsorption by up to 0.01 eV (0.5%), a wider cell (where the site was the same) by 0.01 eV (0.6%), and more held layers by 0.07 eV (3.3%), where the percentages are of those energies' mean size.", "method": "Plane-wave PAW DFT in our DFT code. rev-vdW-DF2 made the structures and vibrations, from starts that learned potentials proposed, and r²SCAN+rVV10, optB88-vdW and RPBE are single points on those structures. optB88-vdW is close kin to rev-vdW-DF2, so their agreement shows little. RPBE has no dispersion, so it binds large fragments too weakly, to the slab and to each other. A star marks what is adsorbed. Energies are electronic, with no zero-point energy unless they say so. PET-MAD ran with D3 dispersion. The slab is Ru64, with its lowest 32 atoms held, in a cell of 1.02 nm² by 22.5 Å, with a dipole correction. Its k-mesh is 2×2 shifted for structures and 3×3 shifted for energies, which are extrapolated from a Gaussian smearing of 0.2 eV. Each energy had a search for lower electronic states. rev-vdW-DF2's also tested for a magnet, and the other methods have spin only where it found one. In a bond or a structure the slab's atoms are marked (s) and the layer's (l), and z is from the slab's highest atom under the layer alone. Atoms count as bonded within 1.22 times the sum of their covalent radii plus 0.1 Å, and hollows of different stacking aren't told apart. Wavenumbers are with the slab held still, so by the reduced mass the stretch of a bond to one of its atoms is too low, by up to about half where that atom is much the lighter. The layer is held still too, so the stretch of a heavy atom's bond to one of its light atoms can be several times too low. The layer's copies are spectators, and whatever the equation names is added to them. Every structure has that same count, which stay whole on the slab but are arranged anew, and its energy is taken against the layer alone, as its own search arranged it, which needn't be the lowest way. What is added can squeeze the spectators into the rest of a small cell, which can cost more than on a wide face at this coverage. Only a metal atom that is added, bare or in a complex, may bond to spectators, and not if one of its ligands is their like. Any other bond to one counts as another species, and so as another step. Whether such a layer would form, or last at a process's temperature, isn't tested here.", "the_layer_alone_in_rev-vdW-DF2": {"copies_by_their_bonds": {"O to 3 Ru": 12}}, "known_errors": ["Against 9 binding energies of H, O and small molecules on Ru, Rh and Ir, derived from measurements, the mean absolute error was 0.33 eV (29% of the mean size) in rev-vdW-DF2, 0.49 (43%) in r²SCAN+rVV10, 0.33 (29%) in optB88-vdW and 0.29 (25%) in RPBE. In rev-vdW-DF2, all of them were too strong. RPBE's error is mostly that of NH₃ and two alkanes, which it binds too weakly or not at all. In rev-vdW-DF2, 7 differences between them of over 0.2 eV (0.61 on average) were 25% off, and 100% had the right sign. So rev-vdW-DF2 missed our pass mark (0.2 eV and 25%, with differences under 50% off and 85% right in sign). Trends between faces are barely tested. No measured case had a halogen, a precursor or a large ligand, or was on Mo or a compound.", "That check is of clean faces. Among spectators only two values were checked, water's binding among O on Ru and CO's barrier to burning among O on Rh (with 0.44 of a layer, against the measured 0.5), and the mean absolute error was 0.18 eV (20% of the mean size) in rev-vdW-DF2, 0.33 (37%) in r²SCAN+rVV10, 0.18 (21%) in optB88-vdW and 0.27 (30%) in RPBE. These are too few for a pass.", "A lower arrangement may exist. A fragment that is no step's reactant has seldom had such a start.", "Of 161 random states and tops on covered faces, a search twice as long from another seed found one lower by over 0.1 eV for 29 (18%), by 1.12 eV at most, and only a higher one for 25. It found one for 1 of the 2 that had none.", "In 14 random cases with no spin in the narrower cells, VASP's r²SCAN+rVV10 gave the saddles' heights over their two ends within 0.008 eV of this program's on average (1.0% of their mean size), and 0.04 eV at worst."], "search": "The learned potential PET-MAD relaxed 72 starts, and then 32 changes to the lowest. Some were set aside, as it bonded to a spectator (15 starts); a spectator rose out of contact with the slab (2 starts). Another learned potential relaxed the lowest again. DFT relaxed 5 of the proposed structures.", "reaction": "CH4(g) → CH2* + H2(g)", "its_energy_eV": {"covered": {"rev-vdW-DF2": 1.31, "r²SCAN+rVV10": 1.27, "optB88-vdW": 1.37, "RPBE": 1.89, "range": "0.62 eV, 42% of their mean size (0.10 eV without RPBE)", "signs": "agree"}, "clean": {"rev-vdW-DF2": 0.4, "r²SCAN+rVV10": 0.37, "optB88-vdW": 0.51, "RPBE": 0.94}}, "rise_from_the_clean_face_eV": {"rev-vdW-DF2": 0.9, "r²SCAN+rVV10": 0.9, "optB88-vdW": 0.86, "RPBE": 0.94, "range": "0.08 eV, 9% of their mean size (0.04 eV without RPBE)", "signs": "agree"}, "in_rev-vdW-DF2": {"bonded": "C to 3 Ru", "bonded_on_the_clean_face": "C to 3 Ru; H to 1 Ru", "bonds_to_the_slab_Å": {"C1–Ru(s)": [2.06, 2.07, 2.4]}, "own_bonds_Å": {"C1–H2": 1.12, "C1–H3": 1.1}, "bader_charge_e": -0.24, "bader_charges_e": {"C1": -0.4, "H2": 0.06, "H3": 0.1}, "work_function_eV": {"the_layer_alone": 6.48, "with_it": 6.17}, "wavenumbers_cm-1": "181 350 460 517 613 813 1346 2819 2976", "to_the_nearest_spectators_Å": ["H2–O(l) 2.51", "C1–O(l) 2.93", "C1–O(l) 2.95"], "structure_Å": "C1 0.00 0.00 1.55; H2 0.87 0.47 2.06; H3 -0.67 -0.36 2.34; Ru(s) 0.24 -1.33 -0.01; Ru(s) -1.03 0.89 -0.01; Ru(s) 1.52 0.90 -0.08; O(l) 2.85 1.71 1.15; O(l) -2.39 1.66 1.20; O(l) 0.19 -2.92 1.20"}, "run_times": ["a search for a fragment's layers with the learned potential PET-MAD (82 atoms): 707 s on 16 vCPUs (AMD EPYC).", "anneals by molecular dynamics, and relaxations with a learned potential, and not DFT (76 atoms): 113 s on one shared H100.", "relaxations with a learned potential, and not DFT, 2 runs (76 to 79 atoms): 1 s each on one shared H100.", "rev-vdW-DF2 relaxation of a slab in our DFT code, 9 runs (76 to 79 atoms): 34 to 157 s each on 16 vCPUs (AMD EPYC, Intel Xeon).", "rev-vdW-DF2 single point on a slab in our DFT code, with a search for lower electronic states, 4 runs (76 to 79 atoms): 17 to 692 s each on 16 vCPUs (AMD EPYC, Intel Xeon).", "a search for a fragment's poses with the learned potential PET-MAD (67 atoms): 78 s on 16 vCPUs (AMD EPYC).", "a search for a fragment's poses among spectators with the learned potential PET-MAD (79 atoms): 132 s on 16 vCPUs (AMD EPYC).", "r²SCAN+rVV10 single point on a slab in our DFT code, with a search for lower electronic states, 2 runs (76 to 79 atoms): 132 to 387 s each on 16 vCPUs (AMD EPYC, Intel Xeon).", "optB88-vdW single point on a slab in our DFT code, with a search for lower electronic states, 2 runs (76 to 79 atoms): 44 to 96 s each on 16 vCPUs (AMD EPYC, Intel Xeon).", "RPBE single point on a slab in our DFT code, with a search for lower electronic states, 2 runs (76 to 79 atoms): 33 to 75 s each on 16 vCPUs (AMD EPYC, Intel Xeon).", "rev-vdW-DF2 force constants of an adsorbate by finite differences in our DFT code (79 atoms): 329 s on 16 vCPUs (Intel Xeon)."]}